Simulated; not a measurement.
{"formula": "CdIr2Se4", "space_group": "Fd-3m", "property": "Bader charges", "method": {"name": "r²SCAN, with Bader's analysis of the density", "program": "our DFT code", "known_error": "In our tests on over 100 crystals, our DFT code's and VASP's mean charges of an element differed by 0.01 e in the median, and by about 0.3 e at most, in perchlorates, where our DFT code's match a calculation with all the electrons."}, "notes": ["A Bader charge is not an oxidation state: in a salt it's usually smaller, and in an alloy it also counts how the atoms share the space.", "Our own script averages the atoms' charges, and gives any maximum of the density on a bond between two like atoms of a non-metal or metalloid to those atoms.", "The values leave out spin–orbit coupling."], "structure": {"origin_choice": 2, "cell": {"a": 10.727}, "sites": [["Cd", "8a", 0.125, 0.125, 0.125], ["Ir", "16d", 0.5, 0.5, 0.5], ["Se", "32e", 0.2679, 0.2679, 0.2679]], "relaxed_in": "r²SCAN", "starting_structure": "a calculated one from the Open Quantum Materials Database"}, "values": {"mean_charges_e": {"Cd": 0.75, "Ir": 0.29, "Se": -0.33}, "mean_basin_volumes_Å3": {"Cd": 23.2, "Ir": 18.0, "Se": 23.8}}, "ground_state": {"method": "r²SCAN", "program": "our DFT code", "energy_above_hull_meV_per_atom": 11, "magnetic_order": "none"}, "notes_on_the_results": {"notes": ["The remaining notes are on the crystal's structure and ground state.", "At its size, the gap in r²SCAN is typically 20 to 40% too narrow, by our tests, and can be under half the real one."]}, "run_times": {"this_property": ["Our DFT code, r²SCAN single point with Bader charges (14 atoms, 5×5×5 k-mesh): 35 s on 4 vCPUs (Intel Xeon)."]}}